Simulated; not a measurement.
{"formula": "ZrSi2O6", "space_group": "C2/c", "property": "point defect", "of": {"defect": "Zr vacancy"}, "method": {"name": "HSE06 supercell at one k-point, with the atoms held where r²SCAN left them after a search in PBEsol, and corrected for its size", "program": "VASP 6.6.1, with our DFT code for the band gap and the permittivities, and pydefect 0.10.1 for the correction"}, "notes": ["Charges from +2 to −4 were calculated, in a supercell of 72 atoms whose images lie 9.9 Å apart. There, at one mean-value k-point, away from Γ, VASP relaxed 56 defect structures with PBEsol, and then, with r²SCAN, the best at each charge that the defect held. A relaxation stops, often at its first step in the second functional, once it is predicted to gain under 4 meV more in the first or 8 meV in the second, and that gain is counted. One that runs out of steps may have up to 50 meV left. The size correction (after Kumagai and Oba) uses a static permittivity of 6.6 to 8.1 by axis.", "The remaining notes are on the crystal's structure and ground state.", "The gap in r²SCAN is typically 20 to 30% too narrow, by our tests."], "caution": "Some of these results are doubtful; see the notes after them.", "values": {"stable_charges": null, "transition_levels": null}, "structure": {"cell": {"a": 9.901, "b": 9.202, "c": 5.373, "beta": 109.2}, "sites": [["Zr", "4e", 0, 0.1175, 0.25], ["Si", "8f", 0.2011, 0.4208, 0.2432], ["O", "8f", 0.1228, 0.0643, 0.6418], ["O", "8f", 0.1447, 0.2553, 0.2124], ["O", "8f", 0.1442, 0.4998, 0.9595]], "relaxed_in": "r²SCAN", "starting_structure": "a calculated one from the Alexandria database"}, "ground_state": {"method": "r²SCAN", "program": "our DFT code", "energy_above_hull_meV_per_atom": 58, "magnetic_order": "none"}, "notes_on_the_results": {"notes": ["VASP then ran HSE06 on seven of the defect's structures and on the perfect cell, with the atoms held. Those are the states that were stable in r²SCAN or might become so, and the hybrid hasn't tested any other charge. The valence-band top is the perfect cell's highest level, moved by r²SCAN's step from its k-point to the true top, and the gap of 6.8 eV is HSE06's by our DFT code.", "Its levels in HSE06 aren't settled, since not every run finished soundly.", "Counting from the valence-band top, the study from r²SCAN's energies, in the same gap, has (+2/+1) at 0.71 eV; (+1/0) at 1.50 eV; (0/−1) at 2.34 eV; (−1/−2) at 2.83 eV; (−2/−3) at 3.57 eV; (−3/−4) at 4.07 eV.", "These further numbers aren't settled. By HSE06's own states, at +2, +1, 0, −1, −2 and −4, (+2/+1) lies 0.80 eV above the valence-band top, (+1/0) lies 1.30 eV above the valence-band top, (0/−1) lies 2.38 eV above the valence-band top, (−1/−2) lies 2.90 eV above the valence-band top and (−2/−4) lies 2.88 eV below the conduction-band bottom."], "on_the_method": {"known_error": "This sort of defect wasn't checked systematically, but donors' levels deeper than 0.1 eV were 0.3 eV from measured ones on average, and anion vacancies' 0.5 eV."}}, "run_times": {"this_property": ["Our DFT code, r²SCAN single point (18 atoms, 45 k-points): 8 s on 4 vCPUs (Intel Xeon 6975P-C).", "Our DFT code, HSE06 single point with band energies (18 atoms, 24 k-points, bands at 3 k-points): 52 s on 16 vCPUs (Intel Xeon).", "Our DFT code, r²SCAN single point with band energies (18 atoms, 90 k-points, bands at 4 k-points): 53 s on 4 vCPUs (AMD EPYC 7R43).", "Our DFT code, r²SCAN DFPT Γ-point phonons, permittivity and Born charges with their ground state (18 atoms, 45 k-points, further k-points of its own for the field's response): 26 s on 16 vCPUs (AMD EPYC).", "pydefect, finite-size charge corrections, 50 runs: 2 to 3 s each on 4 vCPUs, summing to 1.9 min.", "Its runs, timed or not, include those on the perfect crystal, and the semilocal search for the defect's structures."]}}